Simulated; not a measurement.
{"formula": "La2Rh3PdSn4", "space_group": "P-4m2", "property": "plasma frequency and Fermi velocity", "method": {"name": "r²SCAN", "program": "The DFT code and BoltzTraP2 26.3.1", "known_error": "In our tests on 28 metals, its plasma frequencies missed the measured ones by 13% in the median and were mostly too high, most of all in the magnets Fe and FeSn, at 1.7 and 2.6 times the measured."}, "notes": ["BoltzTraP2 interpolated the bands from 234 irreducible k-points. The sums over the Fermi surface are at 300 K, without spin–orbit coupling. The plasma frequency is Drude's, unscreened. All electrons are taken to have one mean free path λ, which isn't calculated. Correlations that make electrons heavier are left out."], "structure": {"cell": {"a": 4.59, "c": 10.497}, "sites": [["La", "2g", 0, 0.5, 0.2484], ["Rh", "1a", 0, 0, 0], ["Rh", "2g", 0, 0.5, 0.6279], ["Pd", "1b", 0.5, 0.5, 0], ["Sn", "1c", 0.5, 0.5, 0.5], ["Sn", "1d", 0, 0, 0.5], ["Sn", "2g", 0, 0.5, 0.8732]], "relaxed_in": "r²SCAN", "starting_structure": "a calculated one from the Alexandria database"}, "values": {"plasma_frequency_eV": 3.96, "rms_fermi_velocity_1e5_m_per_s": 4.51, "resistivity_times_mean_free_path_1e-16_ohm_m2": 14.9, "lowest_plasma_frequency_eV": 2.44, "highest_plasma_frequency_eV": 4.53, "resistivity_times_mean_free_path_along_best_axis_1e-16_ohm_m2": 11.3, "resistivity_times_mean_free_path_along_worst_axis_1e-16_ohm_m2": 40.7}, "ground_state": {"method": "r²SCAN", "program": "dft", "energy_above_hull_meV_per_atom": 14, "magnetic_order": "none"}, "notes_on_the_results": {"notes": ["The plasma frequency is 4.53 eV in the ab plane and 2.44 along c, with a root mean square of 3.96. On their own k-mesh, these sums have 0.65 states per eV and atom at the Fermi level.", "The resistivity times λ is 11.3 × 10⁻¹⁶ Ω m² in the ab plane and 40.7 along c, with a harmonic mean of 14.9."]}, "run_times": {"this_property": ["r²SCAN single point with band energies (10 atoms, 196 k-points, bands at 42 k-points): 31 s on 4 vCPUs (AMD EPYC).", "r²SCAN single point with band energies, 4 runs (10 atoms, 196 k-points): from 13 s (bands at 105 k-points) to 36 s (bands at 320 k-points) on 16 vCPUs (AMD EPYC), summing to 1.7 min.", "BoltzTraP2, band interpolation and Boltzmann transport, 3 runs (10 atoms, 8 bands): from 4 s (42 irreducible k-points) to 4 s (234 irreducible k-points) on 4 vCPUs (AMD EPYC), summing to 12 s.", "Together these used 30 vCPU-minutes."]}}